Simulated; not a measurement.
{"formula": "Ru2Zn2Ge", "space_group": "P4/mbm", "property": "optical response and colour of a metal", "method": {"name": "r²SCAN", "program": "dft", "known_error": "In our tests on 21 metals, its reflectance near 633 nm missed the measured one by 4 percentage points in the median, but by 19 to 28 in copper, TiN and AuAl₂, and in an earlier test by 38 in VN."}, "notes": ["The spectrum is that of independent particles, without local fields or spin–orbit coupling. The free electrons' damping isn't calculated, but taken as 0.1 eV. The transitions between bands are smeared by 0.1 eV, and their lifetimes, which would smooth peaks and dips, are left out.", "A reflectance is a flat surface's at normal incidence, and the colour is that of its mirror reflection in daylight. They and ε are means over polarisations. The film is free-standing and has that mean ε, and the sunlight is AM1.5G. The sphere is far smaller than the wavelength, and a value for a range is a mean over photon energy.", "The lowest plasmon is taken as the first energy at which ε₁ rises through zero with an ε₂ under 2, or under 5 if that zero is sharp. The strongest peak of energy loss can lie far higher. Over 8 eV ε₁ often grazes zero, so the plasmon can be many eV wide, and another zero could have counted. Its energy hasn't been tested against measurement."], "structure": {"cell": {"a": 6.235, "c": 3.853}, "sites": [["Ru", "4g", 0.1482, 0.6482, 0], ["Zn", "4h", 0.3474, 0.8474, 0.5], ["Ge", "2a", 0, 0, 0]], "relaxed_in": "r²SCAN", "starting_structure": "a calculated one from the Alexandria database"}, "values": {"unscreened_plasma_energy_of_free_electrons_eV": 2.81, "least_unscreened_plasma_energy_over_polarisations_eV": 2.01, "polarisation_of_plasmon_and_onset": "along c", "lowest_plasmon_eV": 15.11, "interband_onset_eV": null, "reflectance_percent": {"450 nm": 46, "550 nm": 42, "633 nm": 46, "650 nm": 47}, "permittivity_at_633_nm": {"ε1": 8.3, "ε2": 15}, "interband_ε2": {"0.5 eV": 46, "0.75 eV": 24, "1 eV": 15, "1.25 eV": 12, "1.5 eV": 18, "2 eV": 15, "3 eV": 12, "5 eV": 8.8}, "colour_CIELAB": {"L*": 72, "a*": 1, "b*": -2, "C*": 2}, "sunlight_absorbed_by_an_opaque_piece_percent": 48, "daylight_through_a_10_nm_film_percent": 28, "width_of_hyperbolic_range_eV": 0.37, "absorption_of_a_small_sphere_in_water_um2_per_um3": {"400 to 700 nm": 16, "700 to 1350 nm": 5.4}, "mean_interband_ε2_from_800_to_2500_nm": 20}, "ground_state": {"method": "r²SCAN", "program": "dft", "energy_above_hull_meV_per_atom": 96, "magnetic_order": "none"}, "notes_on_the_results": {"notes": ["The free electrons' plasma energy is 2.81 eV (2.0 across c and 4.0 along c). The plasmon is given for light polarised along c, where the crystal conducts best. That polarisation's ε₁ first rises through zero at 2.07 eV, but with an ε₂ of 5.9 that is too damped to count as a plasmon. The lowest zero that is sharp, or has little loss, is the plasmon at 15.11 eV.", "Up to 8 eV, the mean ε₂ of the transitions between bands has local peaks of 18 at 1.6 eV and 13 at 5.8 eV. For light polarised along c, the ε₂ of the transitions between bands is already over 1 at 0.3 eV, the lowest energy that is looked at, so no onset is given. A clear window, in which it stays under 1 just above the plasmon, is looked for only where the plasmon lies under 5 eV.", "At 633 nm, by axis, ε is 13 + 19i across c and −1.7 + 5.4i along c. Depending on the polarisation, it reflects 48% across c and 41% along c, a contrast of 8 points by the unrounded values.", "Between 0.5 and 5 eV, a small sphere of it in water absorbs with its most prominent peak at 1.91 eV, where its cross-section for each volume is 16 μm² per μm³ and ε is −2.6 + 5.5i for the polarisation that absorbs most. By 5 eV that cross-section has risen further, to 38. The sphere's plasmon needs ε₁ near −3.5 and a small ε₂.", "From 1.03 eV to 1.40 eV the crystal is hyperbolic: ε₁ is negative for one polarisation and positive for another, and in both larger in size than ε₂. The loss matters least at 1.20 eV, where ε is 20 + 13i across c and −24 + 8.6i along c. Its lower end is set by the positive ε₁, and just beyond it ε is 14 + 14i across c. Its upper end is set by the positive ε₁, and just beyond it ε is 21 + 21i across c."]}, "run_times": {"this_property": ["r²SCAN single point with independent-particle optics (10 atoms, 384 k-points, 96-point k-mesh for the optics, 137 bands, k·p interpolation between the k-points): 2.6 min on 4 vCPUs (Intel Xeon)."]}}